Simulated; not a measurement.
{"formula": "In2AlMoO6", "space_group": "R3", "property": "relaxed structure and formation energy", "method": {"name": "r²SCAN+U (U = 2.7 eV on Mo)", "program": "our DFT code", "known_error": "On oxides and halides with a U in our tests, it missed measured formation enthalpies by 0.03 eV per atom and volumes by 1% on average. Its competing phases and elements may have used any of our builds. Put on one zero, their energies agreed within 0.13 meV per atom in nine of ten, but about one magnetic run in fifty ended in another state."}, "notes": ["A learned potential took the relaxation's first steps, and DFT finished it. No distortion of lower symmetry was looked for, except any that an order of spins or orbitals brings, so the crystal may be unstable against one.", "The hull is built from a list of measured and predicted phases of these elements, in the same method. Most of those were relaxed by a learned potential and then loosely by DFT, which in a few left the potential's cell as it was.", "The energies of the metals with a U, and of O₂, F₂ and Cl₂, each have a shift that is fitted to measured formation enthalpies.", "A label such as In1 counts that element's sites, in the structure's order.", "Our list of phases has no other structure of this formula, so none was compared.", "In r²SCAN+U, our DFT code puts Mo₂O₃, of which our lists have no measured sample, 0.2 eV per Mo below a mixture of Mo and MoO₂, with the metal at its fitted energy. VASP, whose U acts on other orbitals, puts it 0.1 eV above. So the energy of a reaction in which trivalent Mo changes its valence is unsure by a few tenths of an eV per Mo, which can bear on the energy above the hull. The U also works against Mo–Mo bonds, and removes the pairs of MoO₂'s measured structure.", "Its gap is called direct or indirect in the zone of the magnetic cell, which is twice as large as the crystal's primitive cell and folds its bands.", "The gap in r²SCAN+U may be too narrow, but a U on Mo or W can also open a gap in a crystal that is really a metal.", "r²SCAN+U can choose the wrong magnetic order, or give one to a crystal that really has none."], "structure": {"cell": {"a": 5.308, "c": 13.938}, "sites": [["In", "3a", 0, 0, 0], ["In", "3a", 0, 0, 0.4982], ["Al", "3a", 0, 0, 0.7118], ["Mo", "3a", 0, 0, 0.2131], ["O", "9b", 0.0024, 0.3778, 0.4466], ["O", "9b", 0.061, 0.6882, 0.2873]], "relaxed_in": "r²SCAN+U (U = 2.7 eV on Mo)", "before_relaxation": {"source": "a calculated one from the Alexandria database", "space_group": "R3", "cell": {"a": 5.374, "c": 14.165}, "sites": [["In", "3a", 0, 0, 0], ["In", "3a", 0, 0, 0.4982], ["Al", "3a", 0, 0, 0.7113], ["Mo", "3a", 0, 0, 0.2126], ["O", "9b", 0.0032, 0.3781, 0.4461], ["O", "9b", 0.0614, 0.6879, 0.2875]]}}, "values": {"formation_energy_eV_per_atom": -2.24, "energy_above_hull_meV_per_atom": 61, "band_gap_eV": 1.61, "gap_is_direct": false, "least_direct_gap_eV": 1.91, "density_g_per_cm3": 6.57, "volume_Å3_per_atom": 11.34, "magnetic_order": "antiferromagnetic", "kind_of_order_is_decided_in_this_method": true, "net_moment_μB_per_formula_unit": 0.0, "dimensions_of_bonding": 3, "is_polar": true, "nearest_neighbours_Å": {"Al–O": 1.91, "In–O": 2.1, "Mo–O": 2.11}, "neighbours": {"In1": "6 O (3 at 2.10 and 3 at 2.30 Å) [InO₆ octahedron, angles 75 to 111°]", "In2": "6 O (3 at 2.12 and 3 at 2.28 Å) [InO₆ octahedron, angles 70 to 109°]", "Al": "6 O (3 at 1.91 and 3 at 1.97 Å) [AlO₆ octahedron, angles 83 to 97°]", "Mo": "6 O (3 at 2.11 and 3 at 2.18 Å) [MoO₆ octahedron, angles 84 to 98°]", "O1": "1 Al at 1.91 Å, 2 In at 2.12 and 2.30 Å and 1 Mo at 2.18 Å", "O2": "1 Al at 1.97 Å, 2 In at 2.10 and 2.28 Å and 1 Mo at 2.11 Å"}, "shortest_distances_of_other_pairs_Å": {"In–Mo": 2.97, "In–Al": 2.98, "In–In": 3.83, "Al–Mo": 3.83}, "lowest_mixture_of_other_formulas": [{"formula": "In2O3", "space_group": "Ia-3", "share_of_atoms": 0.5, "formation_energy_eV_per_atom": -1.94, "structure_is_from": "the Materials Project"}, {"formula": "Al2O3", "space_group": "R-3c", "share_of_atoms": 0.25, "formation_energy_eV_per_atom": -3.397, "structure_is_from": "the Materials Project"}, {"formula": "Mo2O3", "space_group": "R-3c", "share_of_atoms": 0.25, "formation_energy_eV_per_atom": -1.926, "structure_is_by_analogy": true}], "energy_above_that_mixture_meV_per_atom": 61}, "notes_on_the_results": {"notes": ["Through its 6 O, In1 shares a face with 1 Mo, edges with 3 Al, and corners with 6 In (In–O–In 120 to 124°) and 3 Mo. Through its 6 O, In2 shares a face with 1 Al, edges with 3 Mo, and corners with 6 In (In–O–In 120 to 124°) and 3 Al. Through its 6 O, Al shares a face with 1 In, edges with 3 In, and corners with 3 In and 6 Mo. Through its 6 O, Mo shares a face with 1 In, edges with 3 In, and corners with 3 In and 6 Al.", "The formation energy is relative to tetragonal In, fcc Al, Mo's fitted energy and O₂'s fitted energy.", "Occupations of the d shells' natural orbitals, out of 1 for each spin, with U = 2.7 eV on Mo: Mo, majority 0.99 × 3, 0.29 × 2 and minority 0.25 × 2, 0.10, 0.09 × 2."]}, "run_times": {"relaxation_and_ground_state": ["The learned potential PET-MAD, first guess at the structure, which DFT may not use (10 atoms): 11 s on 4 vCPUs (AMD EPYC).", "Our DFT code, r²SCAN+U single point, 6 runs (spin-polarised): from 10 s (10 atoms, 98 k-points) to 30 s (10 atoms, 7×7×7 k-mesh) on 4 vCPUs (AMD EPYC), summing to 89 s.", "Our DFT code, r²SCAN+U single point, 4 runs (spin-polarised): from 11 s (20 atoms, 54 k-points, light settings) to 50 s (20 atoms, 256 k-points) on 16 vCPUs (AMD EPYC), summing to 84 s.", "Our DFT code, r²SCAN+U relaxation (10 atoms, 196 k-points, spin-polarised, 6 steps): 16 s on 16 vCPUs (AMD EPYC).", "Our DFT code, r²SCAN+U single point (10 atoms, 98 k-points, light settings): 6 s on 4 vCPUs (AMD EPYC).", "Our DFT code, r²SCAN+U single point with band energies, 2 runs (20 atoms, 256 k-points, spin-polarised): 41 s (bands at 14 k-points) and 58 s (bands at 132 k-points) on 16 vCPUs (AMD EPYC).", "Together these used 60 vCPU-minutes."]}}